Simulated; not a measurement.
{"formula": "MgIn2HfO6", "space_group": "R3", "property": "lattice thermal conductivity", "of": {"temperature_K": 600}, "method": {"name": "the phonons' Boltzmann equation with three-phonon, four-phonon and isotope scattering, and wave-like tunnelling between branches, on forces from r²SCAN", "program": "The DFT code, phono3py 4.13 and FourPhonon 1.3, with our own scripts for the force constants", "known_error": "In our test of r²SCAN near 300 K on 7 crystals with such strongly damped phonons, it was typically a factor of 1.4 from the measured value, and mostly too low."}, "notes": ["The crystal is taken as perfectly ordered, and any mixing of its elements on one kind of site, as in a solid solution, would usually lower the conductivity, and greatly if their masses differ widely.", "The conductivity is a mean over directions, for the perfect lattice as it is at 0 K, whether or not that survives to this temperature.", "The force constants were fitted to the forces in 142 randomly displaced supercells, with Born charges found by perturbation theory with r²SCAN.", "The strongest bonds set the cubic forces' share, which says little of a loosely held atom.", "The carriers' medians are weighted by the heat that each mode carries, and that of the free path needn't be the product of the other two. These medians follow whichever modes still carry the heat, so more scattering can raise them.", "Branches are counted from the lowest at each wavevector.", "The phonons' mesh has 1,089 wavevectors, and a listed mode's share of the heat is that of all its equivalent wavevectors together. The modes nearest Γ also stand for the longer waves that the mesh misses, so their shares, and those of the lowest frequencies, depend on the mesh.", "Tunnelling between branches is in the conductivity, and is left out of the shares of the heat and of the medians.", "An element's sites are numbered in the order in which the structure lists them.", "Wavevectors q are in the reciprocal axes of the conventional cell.", "The values leave out spin–orbit coupling.", "The remaining notes are on the crystal's structure and ground state.", "The gap in r²SCAN is typically 20 to 30% too narrow, by our tests."], "caution": "Some of these results are doubtful; see the notes after them.", "values": {"conductivity_W_per_m_K": 3.6, "conductivity_by_axis_W_per_m_K": {"a": 3.6, "b": 3.6, "c": 3.7}, "isotopically_pure_conductivity_W_per_m_K": 3.7, "conductivity_in_100_nm_grains_W_per_m_K": 2.5, "frequency_below_which_heat_is_carried_in_100_nm_grains_cm-1": {"50%": 67, "90%": 169}, "percent_of_heat_by_the_lowest_three_branches_in_100_nm_grains": 83, "lattice_thermal_diffusivity_mm2_per_s": 1.1, "isochoric_heat_capacity_MJ_per_m3_K": 3.2, "heat_carriers": {"median_free_path_nm": 38, "median_speed_km_per_s": 3.1, "median_lifetime_ps": 9.6, "percent_of_heat_capacity_that_carries_half_the_heat": 0.38}, "frequency_below_which_heat_is_carried_cm-1": {"50%": 56, "90%": 129}, "percent_of_heat_by_frequency_cm-1": {"0 to 40": 23, "40 to 60": 35, "60 to 80": 20, "80 to 100": 10, "100 to 120": 2, "120 to 140": 2, "140 to 160": 1, "160 to 180": 2, "180 to 200": 1, "over 200": 4}, "percent_of_heat_by_branch": {"1": 20, "2": 38, "3": 31, "4": 1, "5": 2, "6": 1, "7 to 30": 7}, "modes_that_carry_the_most_heat": [{"branch": 3, "at": "q = (1/11, 0, 0)", "equivalent_wavevectors": 6, "frequency_cm-1": 41, "speed_km_per_s": 6.1, "lifetime_ps": 26, "percent_of_heat": 9.1}, {"branch": 2, "at": "q = (1/11, 0, 0)", "equivalent_wavevectors": 6, "frequency_cm-1": 21, "speed_km_per_s": 3.3, "lifetime_ps": 50, "percent_of_heat": 5.2}, {"branch": 3, "at": "q = (0, 0, 1/3)", "equivalent_wavevectors": 2, "frequency_cm-1": 44, "speed_km_per_s": 5.5, "lifetime_ps": 36, "percent_of_heat": 4.8}, {"branch": 2, "at": "q = (1/11, 0, 1/3)", "equivalent_wavevectors": 6, "frequency_cm-1": 33, "speed_km_per_s": 3.2, "lifetime_ps": 46, "percent_of_heat": 4.5}, {"branch": 1, "at": "q = (0, 1/11, 1/3)", "equivalent_wavevectors": 6, "frequency_cm-1": 32, "speed_km_per_s": 3.1, "lifetime_ps": 34, "percent_of_heat": 3.3}, {"branch": 3, "at": "q = (1/11, 0, 1/3)", "equivalent_wavevectors": 6, "frequency_cm-1": 59, "speed_km_per_s": 5.6, "lifetime_ps": 9.8, "percent_of_heat": 2.9}, {"branch": 2, "at": "q = (0, 1/11, 1/3)", "equivalent_wavevectors": 6, "frequency_cm-1": 34, "speed_km_per_s": 3.2, "lifetime_ps": 26, "percent_of_heat": 2.6}, {"branch": 3, "at": "q = (1/11, 1/11, 0)", "equivalent_wavevectors": 6, "frequency_cm-1": 69, "speed_km_per_s": 5.7, "lifetime_ps": 9.2, "percent_of_heat": 2.3}], "heat_capacity_weighted_anharmonic_linewidth_percent_of_frequency": 4.4, "cubic_forces_at_classical_thermal_displacements_percent_of_harmonic": 22, "four_phonon_percent_of_heat_carrying_phonons_scattering": 9, "tunnelling_percent_of_conductivity": 12}, "structure": {"cell": {"a": 5.39, "c": 14.407}, "sites": [["Mg", "3a", 0, 0, 0], ["In", "3a", 0, 0, 0.2149], ["In", "3a", 0, 0, 0.7115], ["Hf", "3a", 0, 0, 0.5001], ["O", "9b", 0.0167, 0.7124, 0.6015], ["O", "9b", 0.0225, 0.3748, 0.7693]], "relaxed_in": "r²SCAN", "starting_structure": "a calculated one from the Alexandria database"}, "ground_state": {"method": "r²SCAN", "program": "dft", "energy_above_hull_meV_per_atom": 59, "magnetic_order": "none"}, "notes_on_the_results": {"notes": ["The conductivity would be 8% higher without four-phonon scattering, and unchanged in the relaxation-time approximation.", "Our own correction for the longest sound waves, which phono3py's mesh samples poorly, gives 15% of the conductivity.", "The grains' walls are taken to scatter every phonon. The conductivity in grains includes 0.45 W/(m K) of tunnelling, which was calculated again with the walls' scattering added to the modes' widths.", "Tunnelling isn't calculated again for the mean values without four-phonon scattering and with one isotope of each element, but is held at 0.45 W/(m K).", "By the fitted force constants, the lowest optical mode at Γ is 125 cm⁻¹, moving the atoms mostly along c, with 67% of its kinetic energy on In (63% on In1) and 30% on Hf; and the lowest mode of the waves that double the cell, at q = (1/2, 0, 1/2), is 81 cm⁻¹, with 54% of its kinetic energy on Hf and 37% on In (22% on In2 and 15% on In1). A mode can be low because its atoms are heavy, so these shares needn't show which atom is held most loosely.", "At 600 K its phonons are strongly damped. Heat then also shifts their frequencies, which is left out, and can change the value by a third or more.", "A separate calculation of its harmonic spectrum, by frozen waves, found no imaginary mode at its own wavevectors."]}, "run_times": {"this_property": ["Drawing of randomly displaced supercells: 2 s on 4 vCPUs (AMD EPYC).", "r²SCAN single point, 144 runs: from 9 s (30 atoms, 9 k-points) to 29 s (50 atoms, 9 k-points) on 4 vCPUs (AMD EPYC), summing to 44 min.", "r²SCAN single point, 2 runs (50 atoms, 12 k-points): 11 to 12 s each on 16 vCPUs (AMD EPYC).", "r²SCAN DFPT permittivity and Born charges with their ground state (10 atoms, 98 k-points, further k-points of its own for the field's response): 13 s on 16 vCPUs (AMD EPYC).", "phono3py and FourPhonon, phonon Boltzmann transport with three-phonon scattering and randomly sampled four-phonon processes, after a fit of force constants to given forces (10 atoms, 1,089 three-phonon q-points): 3.5 min on 16 vCPUs (Intel Xeon).", "Together these used 4.1 vCPU-hours."]}}